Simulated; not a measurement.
{"material": "amorphous Ti₅₀Zr₃₆Si₁₄ oxide", "nominal_atomic_percent": {"O": 66.67, "Si": 4.67, "Ti": 16.67, "Zr": 12.0}, "how_its_cells_were_made": "The learned potential PET-MAD-S 1.6 cooled 6 melts of about 100 atoms (starting temperature 3500 to 4000 K) at 77 to 87 K/ps, with its pressure corrected to DFT's, to 45% of their starting temperature, and then to 300 K in a few ps. VASP, in r²SCAN+rVV10 without spin, then relaxed each glass's atoms and volume at 0 K. Springs kept the hot anions from pairing. So fast a quench leaves more disorder than a real glass has, and the composition may really crystallise or unmix.", "cell": "Number 3 of 6. One cell's values scatter about the glass's.", "atoms_in_the_cell": {"O": 66, "Si": 4, "Ti": 17, "Zr": 12}, "structure": {"method": "A learned potential's quench, last relaxed in r²SCAN+rVV10 by our DFT code.", "cubic_cell_side_angstrom": 10.67, "positions_angstrom": {"O": [[1.96, 8.48, 1.91], [5.43, 7.06, 1.13], [3.27, 9.31, 7.86], [10.22, 6.51, 5.18], [9.55, 4.99, 7.25], [6.91, 4.49, 0.6], [0.93, 9.04, 9.45], [9.43, 3.95, 1.23], [7.84, 6.16, 9.18], [4.34, 9.24, 1.92], [1.32, 0.58, 7.64], [6.02, 0.15, 0.36], [1.64, 7.84, 6.34], [5.35, 4.05, 5.4], [5.72, 9.69, 5.16], [2.05, 3.52, 2.02], [2.59, 2.97, 4.75], [7.33, 8.87, 7.01], [8.93, 3.95, 9.4], [7.41, 3.22, 2.77], [4.85, 8.17, 9.63], [0.17, 1.64, 1.47], [7.18, 9.06, 2.1], [10.27, 1.07, 4.03], [2.03, 0.57, 5.23], [4.63, 2.69, 0.8], [5.49, 5.69, 9.17], [10.41, 3.63, 3.76], [5.07, 7.48, 6.86], [7.17, 8.85, 9.94], [3.27, 4.18, 9.91], [2.84, 6.62, 8.83], [3.02, 5.58, 6.56], [9.84, 2.18, 6.47], [2.75, 10.38, 0.12], [5.08, 1.09, 3.19], [8.38, 4.39, 5.0], [4.0, 3.39, 7.63], [7.94, 8.21, 4.5], [0.72, 4.97, 8.89], [10.09, 9.6, 7.22], [2.51, 0.37, 2.69], [9.92, 9.15, 1.8], [10.2, 6.73, 0.04], [3.43, 1.24, 8.81], [9.26, 10.15, 9.58], [8.33, 5.71, 2.71], [6.03, 2.84, 9.08], [7.04, 1.95, 5.76], [3.11, 6.1, 0.98], [7.57, 6.54, 6.41], [9.66, 7.58, 8.28], [7.83, 0.85, 3.05], [6.93, 0.52, 8.12], [0.19, 6.72, 2.79], [8.09, 1.58, 0.23], [4.61, 1.22, 6.13], [3.2, 8.75, 4.23], [8.5, 10.66, 5.45], [7.09, 4.16, 7.35], [0.03, 2.22, 9.34], [5.32, 6.95, 4.15], [2.53, 6.23, 3.88], [4.38, 4.81, 2.8], [1.49, 3.38, 7.25], [10.44, 9.16, 4.68]], "Si": [[8.14, 5.01, 6.46], [7.99, 4.41, 1.81], [10.15, 9.09, 8.77], [2.84, 9.87, 1.6]], "Ti": [[4.28, 6.56, 10.19], [5.72, 2.97, 6.7], [6.89, 0.07, 6.32], [2.49, 4.77, 8.19], [2.3, 10.29, 8.97], [7.1, 4.41, 9.44], [9.76, 5.85, 9.21], [10.4, 3.3, 7.92], [7.53, 0.11, 9.78], [6.01, 8.86, 0.82], [3.18, 7.54, 7.25], [0.25, 7.78, 1.34], [9.77, 2.41, 0.27], [4.32, 2.63, 9.59], [6.23, 7.85, 5.35], [9.8, 5.36, 3.77], [3.47, 4.2, 1.34]], "Zr": [[0.05, 0.34, 5.95], [6.52, 7.56, 8.46], [1.21, 2.05, 3.15], [3.56, 4.66, 4.72], [2.76, 1.82, 6.81], [8.7, 9.74, 3.31], [9.21, 8.04, 6.12], [3.96, 0.01, 4.4], [1.37, 7.82, 4.39], [8.61, 2.31, 4.43], [6.3, 1.63, 1.8], [3.98, 7.16, 2.64]]}}, "density": {"method": "The volume that VASP's r²SCAN+rVV10 gave after the learned potential's quench.", "known_error": "It was 4% from the measured density (root mean square) in 45 oxide glasses and dense films.", "g_per_cm3": 4.21}, "thermal_conductivity": {"method": "Calculated by the harmonic theory of Allen and Feldman, in r²SCAN+rVV10 without spin, by our plane-wave PAW DFT code. That relaxed the cell's atoms again at its volume, to 0.003 eV/Å, and found its force constants by perturbation theory, at 500 eV and Γ. They were interpolated to 4×4×4 wavevectors, with the long-ranged forces of the Born charges. A mode's diffusivity sums its couplings to the others by the heat flux, and we gave that sum's delta function a Gaussian's standard deviation of 1.2 meV, which is four spacings of the lower half of the modes. The modes have Bose–Einstein statistics, and the structure is frozen at every temperature. Anharmonicity, the long free paths of sound waves, any electrons' heat and a film's interfaces are left out.", "known_error": "It usually reads low, and it failed its check on films. For about 55 bulk oxide glasses at room temperature, it gave a median 0.8 of the measured value, and 0.65 to 1.1 for eight in ten. About a quarter of those were measured as diffusivities, which we multiplied by our own heat capacities. For 19 oxide and nitride films the median was 0.8 too, but that range was 0.5 to 1.6, and it predicted the changes between one laboratory's films no better than assuming none. In–Zn and In–Ga–Zn oxides read 0.45 to 0.75, and no oxide of Hf or Zr could be checked. Other temperatures are nearly unchecked, and the cold values can be much lower still, as Si₃N₄'s was at 100 K.", "at_300_k_w_per_m_k": 1.02, "along_x_y_and_z_at_300_k_w_per_m_k": [1.0, 0.987, 1.07], "by_temperature_w_per_m_k": {"100 K": 0.47, "150 K": 0.678, "200 K": 0.83, "250 K": 0.941, "300 K": 1.02, "400 K": 1.12, "500 K": 1.18, "600 K": 1.22}}, "dielectric_response": {"method": "Perturbation theory in r²SCAN+rVV10 by our DFT code, on a shifted 2×2×2 mesh, with the ions' part from the harmonic modes at Γ. One soft mode can dominate that part in a cell.", "known_error": "These weren't themselves checked against measurements. In 356 oxide cells both constants were a median 2% above those of a method in VASP, whose static constant erred by about 25% against measured oxides. That one was 1.6 to 1.8 times too high for five of nine films with much La or Zr, and only 0.4 to 0.6 of the four highest measured constants, those of Nb₂O₅, SrTa₂O₆, LaLuO₃ and a bismuth borate.", "electronic_dielectric_constant": 4.61, "static_dielectric_constant": 20.7, "mean_born_charges_e": {"O": -2.47, "Si": 3.79, "Ti": 4.89, "Zr": 5.4}}, "run_times": ["r²SCAN+rVV10 relaxation, perturbation theory with a field and Allen–Feldman sums in our DFT code (99 atoms): 519 s on 16 vCPUs (AMD EPYC)."]}